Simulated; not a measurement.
{"formula": "MgNi4Ag", "space_group": "F-43m", "property": "Bader charges", "method": {"name": "r²SCAN, with Bader's analysis of the density", "program": "our DFT code", "known_error": "In our tests on over 100 crystals, our DFT code's and VASP's mean charges of an element differed by 0.01 e in the median, and by about 0.3 e at most, in perchlorates, where our DFT code's match a calculation with all the electrons."}, "notes": ["A Bader charge is not an oxidation state: in a salt it's usually smaller, and in an alloy it also counts how the atoms share the space.", "Our own script averages the atoms' charges, and gives any maximum of the density on a bond between two like atoms of a non-metal or metalloid to those atoms.", "Electrons between the atoms, as in an electride, count as an atom's unless the density has a maximum there."], "caution": "The crystal's structure or ground state is in some doubt; see the notes after the results.", "values": {"mean_charges_e": {"Mg": 1.63, "Ni": -0.34, "Ag": -0.26}, "mean_basin_volumes_Å3": {"Mg": 5.4, "Ni": 13.3, "Ag": 17.6}}, "structure": {"cell": {"a": 6.733}, "sites": [["Mg", "4a", 0, 0, 0], ["Ni", "16e", 0.6251, 0.6251, 0.6251], ["Ag", "4c", 0.25, 0.25, 0.25]], "relaxed_in": "r²SCAN", "starting_structure": "a calculated one from the Alexandria database"}, "ground_state": {"method": "r²SCAN", "program": "our DFT code", "energy_above_hull_meV_per_atom": 77, "magnetic_order": "ferromagnetic"}, "repeats": [{"of": "Bader's analysis", "report": ["The program critic2 divided VASP's r²SCAN density of our DFT code's structure among the atoms by Bader's method.", "Bader charges, in e, as each element's mean: Mg +1.59, Ni −0.34 and Ag −0.25."]}], "notes_on_the_results": {"notes": ["The remaining notes are on the crystal's structure and ground state.", "DFT often gives a metal weak moments that the real one lacks, so this one's may not be real."]}, "run_times": {"this_property": ["Our DFT code, r²SCAN single point with Bader charges (6 atoms, 11×11×11 k-mesh, spin-polarised): 51 s on 4 vCPUs (AMD EPYC)."]}}